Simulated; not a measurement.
{"formula": "Zr3TiN4", "space_group": "Pm-3m", "property": "vacancy", "of": {"defect": "Ti vacancy", "charge": 0}, "method": {"name": "r²SCAN supercell, relaxed in a fixed cell", "program": "dft", "known_error": "In 25 pure metals the vacancy's energy was 0.3 eV from the measured one on average and up to 1.1 eV off; no alloy or metallic compound was checked, and of magnetic compounds only two oxides, whose O vacancies were 0.3 and 0.9 eV too high."}, "caution": "The crystal's structure or ground state is in some doubt; see the notes after the results.", "structure": {"cell": {"a": 4.517}, "sites": [["Zr", "3c", 0, 0.5, 0.5], ["Ti", "1a", 0, 0, 0], ["N", "1b", 0.5, 0.5, 0.5], ["N", "3d", 0.5, 0, 0]], "relaxed_in": "r²SCAN", "starting_structure": "an ordered model of a disordered alloy, made by putting other elements into a structure from the Materials Project or the Crystallography Open Database and relaxing it with the learned potential PET-OMat"}, "values": {"formation_energy_with_its_atom_put_in_its_element_eV": null, "element_as": null, "change_of_net_moment_muB": null}, "ground_state": {"method": "r²SCAN", "program": "dft", "energy_above_hull_meV_per_atom": 63, "magnetic_order": "antiferromagnetic", "kind_of_order_is_decided_in_this_method": false}, "notes_on_the_results": {"notes": ["Its energy isn't settled. It changes the moments of atoms over 5.1 Å away by up to 0.5 μB, so the supercell has left the crystal's magnetic state. In a supercell of 96 atoms that repeats every 10.1 Å, the calculation gave 1.61 eV for the vacancy, against ω-Ti (space group P6/mmm, lower in r²SCAN than its usual form). A lone vacancy's energy in this crystal may be very different, so nothing here counts as a value. A learned potential (PET-OMat) gave DFT its first guess.", "The remaining notes are on the crystal's structure and ground state.", "The magnetic order is undecided, since the lowest states are too close to rank with confidence. Only some starts reach its moments, and DFT often gives such a metal moments that the real one lacks, so this one's may not be real."]}, "run_times": {"this_property": ["The learned potential PET-OMat, relaxations of a supercell with a vacancy (95 atoms, 1 defect position): 32 s on 16 vCPUs (AMD EPYC).", "r²SCAN relaxation in a fixed cell, 2 runs (18 k-points, spin-polarised, 4 steps): 2.6 min (96 atoms) and 3.1 min (95 atoms) on 16 vCPUs (AMD EPYC).", "r²SCAN single point, 4 runs (spin-polarised): from 20 s (16 atoms, 108 k-points) to 7.0 min (95 atoms, 144 k-points) on 16 vCPUs (AMD EPYC), summing to 11 min.", "Together these used 4.5 vCPU-hours.", "Its runs, timed or not, include those on the perfect crystal, but not any shared ones behind its element's energy."]}}